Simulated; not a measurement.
{"formula": "CsYIn2Br6", "space_group": "R3", "property": "effective masses", "method": {"name": "r²SCAN+rVV10 without spin–orbit coupling or phonons, as the bare bands' conductivity masses, averaged over each edge's carriers at 300 K", "program": "The DFT code and BoltzTraP2 26.3.1", "known_error": "In our tests against HSE06 with spin–orbit coupling, r²SCAN's mean masses were 8% off for the electrons of 12 semiconductors and 13% off for the holes of nine, which were mostly too light."}, "notes": ["A carrier's mass is the harmonic mean over directions.", "The distance to the next band is the least at one k-point, among the states within 0.1 eV of the edge.", "Spin–orbit coupling on its heavy atoms can change the masses markedly.", "Coordinates of k are in the reciprocal axes of the conventional cell.", "The remaining notes are on the crystal's structure and ground state.", "The gap of a halide in r²SCAN+rVV10 is typically 25 to 35% too narrow, by our tests."], "caution": "The crystal's structure or ground state is in some doubt; see the notes after the results.", "values": {"electron_mass_mₑ": 1.2, "electron_masses_by_direction_mₑ": {"in the ab plane": 1.3, "along c": 1.1}, "electron_density_of_states_mass_mₑ": 3.5, "effective_density_of_conduction_states_at_300_K_per_cm3": 1.6e+20, "conduction_bottom_at": "near k = (0.55, −0.37, 0.85)", "distance_to_the_next_conduction_band_eV": 0.17, "hole_mass_mₑ": 2.1, "hole_masses_by_direction_mₑ": {"in the ab plane": 1.6, "along c": 5.2}, "hole_density_of_states_mass_mₑ": 1.9, "effective_density_of_valence_states_at_300_K_per_cm3": 6.6e+19, "valence_top_at": "Γ", "distance_to_the_next_valence_band_eV": 0.58}, "structure": {"cell": {"a": 8.333, "c": 18.937}, "sites": [["Cs", "3a", 0, 0, 0], ["Y", "3a", 0, 0, 0.4621], ["In", "3a", 0, 0, 0.2437], ["In", "3a", 0, 0, 0.7707], ["Br", "9b", 0.0475, 0.3047, 0.539], ["Br", "9b", 0.0419, 0.7654, 0.3648]], "relaxed_in": "r²SCAN+rVV10", "starting_structure": "a calculated one from the Alexandria database"}, "ground_state": {"method": "r²SCAN+rVV10", "program": "dft", "energy_above_hull_meV_per_atom": 72, "magnetic_order": "none"}, "notes_on_the_results": {"notes": ["The remaining notes are on the crystal's structure and ground state.", "The crystal's relaxation moved far from the starting structure."]}, "run_times": {"this_property": ["r²SCAN+rVV10 single point with band energies, 2 runs (10 atoms, 3×3×3 k-mesh): 10 s (bands at 1 k-point) and 25 s (bands at 30 k-points) on 4 vCPUs (Intel Xeon).", "r²SCAN+rVV10 single point with band energies, 4 runs (10 atoms, 3×3×3 k-mesh): from 21 s (bands at 252 k-points) to 44 s (bands at 320 k-points) on 16 vCPUs (Intel Xeon), summing to 2.1 min.", "BoltzTraP2, band interpolation and Boltzmann transport (10 atoms, 6 bands, 474 irreducible k-points): 4 s on 4 vCPUs (AMD EPYC).", "Together these used 37 vCPU-minutes."]}}